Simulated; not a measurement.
{"formula": "Rb5NpS6", "space_group": "C2/m", "property": "Bader charges", "method": {"name": "r²SCAN+rVV10, with Bader's analysis of the density", "program": "our DFT code", "known_error": "In our tests on over 100 crystals, our DFT code's and VASP's mean charges of an element differed by 0.01 e in the median, and by about 0.3 e at most, in perchlorates, where our DFT code's match a calculation with all the electrons."}, "notes": ["A Bader charge is not an oxidation state: in a salt it's usually smaller, and in an alloy it also counts how the atoms share the space.", "Our own script averages the atoms' charges, and gives any maximum of the density on a bond between two like atoms of a non-metal or metalloid to those atoms.", "The values leave out spin–orbit coupling.", "The remaining notes are on the crystal's structure and ground state.", "With spin–orbit coupling a gap in r²SCAN+rVV10 is usually too narrow, so it needn't be nearer the real one than the gap without."], "caution": "The crystal's structure or ground state is in some doubt; see the notes after the results.", "structure": {"cell": {"a": 7.913, "b": 13.426, "c": 7.643, "beta": 110.26}, "sites": [["Rb", "2a", 0, 0, 0], ["Rb", "4g", 0, 0.3208, 0], ["Rb", "4h", 0, 0.1637, 0.5], ["Np", "2d", 0, 0.5, 0.5], ["S", "4i", 0.3131, 0, 0.7049], ["S", "8j", 0.1992, 0.3671, 0.7025]], "relaxed_in": "r²SCAN+rVV10", "starting_structure": "a calculated one from the Alexandria database"}, "values": {"mean_charges_e": {"Rb": 0.81, "Np": 2.03, "S": -1.01}, "mean_basin_volumes_Å3": {"Rb": 29.1, "Np": 16.8, "S": 35.8}}, "ground_state": {"method": "r²SCAN+rVV10", "program": "our DFT code", "energy_above_hull_meV_per_atom": 118, "magnetic_order": "none"}, "notes_on_the_results": {"notes": ["The remaining notes are on the crystal's structure and ground state.", "At its size, the gap in r²SCAN+rVV10 is typically 20 to 40% too narrow, by our tests, and can be under half the real one."]}, "run_times": {"this_property": ["Our DFT code, r²SCAN+rVV10 single point with Bader charges (12 atoms, 5×5×5 k-mesh): 26 s on 16 vCPUs (Intel Xeon)."]}}